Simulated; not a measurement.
{"formula": "YZr8", "space_group": "I4/mmm", "property": "electric field gradients and quadrupole couplings", "method": {"name": "r²SCAN", "program": "dft", "known_error": "In our tests on 74 crystals, 83 quadrupole couplings of various elements lay typically 10% from the measured ones, and within 25% four times in five, though small ones can be far off."}, "notes": ["The gradients are for atoms at rest. Vzz is the tensor's principal value of largest size. A coupling is the size of eQVzz/h, for the isotope's tabulated quadrupole moment Q (Stone, IAEA, INDC(NDS)-0833, 2021). A site's number counts its element's sites in the structure's order."], "caution": "Some of these results are doubtful; see the notes after them.", "structure": {"cell": {"a": 9.768, "c": 4.556}, "sites": [["Y", "2a", 0, 0, 0], ["Zr", "8h", 0.3279, 0.3279, 0], ["Zr", "8i", 0.3371, 0, 0]], "relaxed_in": "r²SCAN", "starting_structure": "a calculated one from the Alexandria database"}, "values": {"sites": {"Y": {"Vzz_1e21_V_per_m2": -0.58, "asymmetry": 0.0}, "Zr1": {"Vzz_1e21_V_per_m2": -2.81, "asymmetry": 0.22, "Vzz_axis": "at right angles to c", "isotope": "91Zr", "quadrupole_coupling_size_MHz": 11.9, "highest_NQR_line_MHz": 3.55}, "Zr2": {"Vzz_1e21_V_per_m2": 2.21, "asymmetry": 0.03, "Vzz_axis": "at right angles to c (along its bonds to Y and Zr)", "isotope": "91Zr", "quadrupole_coupling_size_MHz": 9.43, "highest_NQR_line_MHz": 2.83}}}, "ground_state": {"method": "r²SCAN", "program": "dft", "energy_above_hull_meV_per_atom": 113, "magnetic_order": "none"}, "notes_on_the_results": {"notes": ["At Y, a coarser mesh of k-points may change the gradient by up to a quarter, or by 0.04 × 10²¹ V/m² where it is small."]}, "run_times": {"this_property": ["r²SCAN single point with electric field gradients, 2 runs (9 atoms): 10 s (1,029 k-points) and 13 s (2,187 k-points) on 16 vCPUs (AMD EPYC)."]}}